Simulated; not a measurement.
{"formula": "CsBiMn2Br8", "space_group": "R32", "property": "effective masses", "method": {"name": "r²SCAN+U+rVV10 without spin–orbit coupling or phonons, as the bare bands' conductivity masses, averaged over each edge's carriers at 300 K", "program": "The DFT code and BoltzTraP2 26.3.1"}, "notes": ["A carrier's mass is the harmonic mean over directions.", "The distance to the next band is the least at one k-point, among the states within 0.1 eV of the edge.", "Spin–orbit coupling on its heavy atoms can change the masses markedly.", "The moments are held in their order, which a real crystal may have lost at 300 K. Another order, even of nearly the same energy, can halve or double a heavy mass.", "Values are capped at 50 mₑ. A heavier mass is only rough, and the interpolation's noise can make it far too light.", "These masses can depend strongly on the U, and with the same U two codes differed by a quarter in one of our tests. Real carriers in such a crystal may hop as small polarons, which are left out.", "Coordinates of k are in the reciprocal axes of the conventional cell.", "The remaining notes are on the crystal's structure and ground state.", "In our tests on five chlorides and bromides, the gap in r²SCAN with a U was up to 1.5 eV too narrow.", "With spin–orbit coupling a gap in r²SCAN+U+rVV10 is usually too narrow, so it needn't be nearer the real one than the gap without.", "r²SCAN+U+rVV10 can choose the wrong magnetic order, or give one to a crystal that really has none."], "caution": "Some of these results are doubtful; see the notes after them.", "values": {"electron_mass_mₑ": 5.9, "electron_masses_by_direction_mₑ": {"in the ab plane": 4.4, "along c": 19}, "electron_density_of_states_mass_mₑ": 7.9, "effective_density_of_conduction_states_at_300_K_per_cm3": 5.6e+20, "conduction_bottom_at": "zone-boundary point k = (0, 0.5, 1)", "distance_to_the_next_conduction_band_of_its_spin_eV": 0.01, "hole_mass_mₑ": 6.5, "hole_masses_by_direction_mₑ": {"in the ab plane": 4.3, "along c": "over 50"}, "hole_density_of_states_mass_mₑ": 9.2, "effective_density_of_valence_states_at_300_K_per_cm3": 7e+20, "valence_top_at": "near k = (0.33, 0.33, 0)", "distance_to_the_next_valence_band_of_its_spin_eV": 0.0}, "structure": {"cell": {"a": 6.752, "c": 30.892}, "sites": [["Cs", "3a", 0, 0, 0], ["Bi", "3b", 0, 0, 0.5], ["Mn", "6c", 0, 0, 0.253], ["Br", "6c", 0, 0, 0.3316], ["Br", "18f", -0.0086, 0.3515, 0.2264]], "relaxed_in": "r²SCAN+U+rVV10 (U = 1.7 eV on Mn)", "starting_structure": "a calculated one from the Alexandria database"}, "ground_state": {"method": "r²SCAN+U+rVV10", "program": "dft", "energy_above_hull_meV_per_atom": 114, "magnetic_order": "antiferromagnetic"}, "notes_on_the_results": {"notes": ["Holes, whose edge lies at a point near k = (0.33, 0.33, 0): 4.35 mₑ in the ab plane and 200 along c, with a harmonic mean of 6.46. Their density-of-states mass, with all bands and valleys, is 9.20 mₑ. At the edge's own wavevector, the next band of its spin lies 0.31 eV lower. Among the states within 0.1 eV of the edge, that vertical distance falls to zero.", "The remaining notes are on the crystal's structure and ground state.", "The crystal's relaxation moved far from the starting structure."], "on_the_method": {"known_error": "We have no test on magnets or on bands as narrow as its electrons' and holes', whose masses depend strongly on the functional and the U, and whose real carriers often hop as small polarons."}}, "run_times": {"this_property": ["r²SCAN+U+rVV10 single point with band energies, 6 runs (12 atoms, 108 k-points, spin-polarised): from 16 s (bands at 1 k-point) to 2.6 min (bands at 320 k-points) on 16 vCPUs (Intel Xeon), summing to 7.0 min.", "BoltzTraP2, band interpolation and Boltzmann transport (12 atoms, 12 bands, 272 irreducible k-points): 6 s on 4 vCPUs (AMD EPYC).", "Together these used 1.9 vCPU-hours."]}}